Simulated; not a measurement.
{"formula": "AgIr(SO4)2", "space_group": "C2/m", "property": "point defect", "of": {"defect": "Ir vacancy"}, "method": {"name": "HSE06 supercell at one k-point, with the atoms held where r²SCAN left them after a search in PBEsol, and corrected for its size", "program": "VASP 6.6.1, with our DFT code for the band gap and the permittivities, and pydefect 0.10.1 for the correction", "known_error": "This sort of defect wasn't checked systematically, but donors' levels deeper than 0.1 eV were 0.3 eV from measured ones on average, and anion vacancies' 0.5 eV; it binds localised holes less deeply than our study in r²SCAN, by up to 2 eV in the widest gaps."}, "notes": ["Charges from +1 to −3 were calculated, in a supercell of 96 atoms whose images lie 10.5 Å apart. There, at one mean-value k-point, away from Γ, VASP relaxed 23 defect structures with PBEsol, and then, with r²SCAN, the best at each charge that the defect held. A relaxation stops, often at its first step in the second functional, once it is predicted to gain under 4 meV more in the first or 8 meV in the second, and that gain is counted. One that runs out of steps may have up to 50 meV left. The size correction (after Kumagai and Oba) uses a static permittivity of 5.0 to 9.9 by axis.", "In such a compound of Ir, HSE06's gap may be too wide as well as too narrow, and the levels' depths err with it.", "The remaining notes are on the crystal's structure and ground state.", "r²SCAN puts Cu's and Ag's filled d levels too high, so such a compound's gap is typically 0.8 to 1.5 eV too narrow, and can close."], "caution": "Some of these results are doubtful; see the notes after them.", "structure": {"cell": {"a": 7.971, "b": 5.164, "c": 7.334, "beta": 93.21}, "sites": [["Ag", "2a", 0, 0, 0], ["Ir", "2c", 0, 0, 0.5], ["S", "4i", 0.3666, 0, 0.7143], ["O", "4i", 0.2544, 0, 0.5464], ["O", "4i", 0.2884, 0, 0.8865], ["O", "8j", 0.0209, 0.2643, 0.2932]], "relaxed_in": "r²SCAN", "starting_structure": "a calculated one, made by putting other elements into a structure from the Materials Project or the Crystallography Open Database and relaxing it with the learned potential PET-OMat"}, "values": {"host_band_gap_eV": 3.62, "stable_charges": null, "transition_levels": [{"charges": "0/-1", "above_valence_band_eV": null, "below_conduction_band_eV": null}, {"charges": "-1/-2", "above_valence_band_eV": null, "below_conduction_band_eV": null}, {"charges": "-2/-3", "above_valence_band_eV": 1.31, "below_conduction_band_eV": 2.31}]}, "ground_state": {"method": "r²SCAN", "program": "our DFT code", "energy_above_hull_meV_per_atom": 0, "magnetic_order": "none"}, "notes_on_the_results": {"notes": ["VASP then ran HSE06 on two of the defect's structures and on the perfect cell, with the atoms held. Those are the states that were stable in r²SCAN or might become so, and the hybrid hasn't tested any other charge. The valence-band top is the perfect cell's highest level, moved by r²SCAN's step from its k-point to the true top, and the gap of 3.6 eV is HSE06's by our DFT code. These values leave out spin–orbit coupling, which hardly changes the ground state's gap.", "As the Fermi level rises through the gap, the defect's charge seems to go from 0 to −1, then −2, then −3. (0/−1) isn't settled: at a charge of 0, a further hole may well be held like the one before it, but this method can't show by how much. (−1/−2) isn't settled: at a charge of −1, a further hole may well be held like the one before it, but this method can't show by how much. (−2/−3) lies 1.31 eV above the valence-band top and 2.31 eV below the conduction-band bottom. It isn't known whether the defect can turn positive.", "Counting from the valence-band top, the study from r²SCAN's energies, in the same gap, has (0/−1) not settled; (−1/−2) not settled; (−2/−3) at 1.87 eV. That study's energy at a charge of −2 isn't plain r²SCAN's, whose self-interaction tends to spread a carrier. The trapped hole's energy is taken from its orbital, as calculated in the same structure without that carrier. Not all of that study's levels are settled.", "At a charge of −3, its 6 nearest O (at first 2.05 Å away) move by up to 0.3 Å outwards and 0.1 Å inwards. At a charge of −2, with one unpaired electron and 58% of the atoms' spin on one Ir, its 6 nearest O (at first 2.05 Å away) move by up to 0.3 Å outwards and 0.1 Å inwards.", "At a charge of −2 a carrier has a wide orbital, which in so small a cell gains up to 0.11 eV too much by exchange with itself, so it may be bound that much less. With self-interaction taken out, the study in r²SCAN traps a hole 1.87 eV from the valence-band top, at a charge of −2. Methods can differ by half an eV or more on such a carrier, even on one structure.", "At a charge of −1 at least one starting structure didn't settle, or rearranged the whole cell, and is left out. At a charge of −1 or above, the vacancy's holes can bond the anions around it in many ways. So further starting structures brought those anions together, or moved one towards the empty site. The most promising new structures, if any, were also relaxed in r²SCAN, and count where it finds them clearly lower. A still lower one isn't ruled out."]}, "run_times": {"this_property": ["Our DFT code, r²SCAN single point (12 atoms, 64 k-points): 7 s on 4 vCPUs (Intel Xeon 6975P-C).", "Our DFT code, HSE06 single point with band energies (12 atoms, 64 k-points, bands at 3 k-points): 55 s on 16 vCPUs (Intel Xeon).", "Our DFT code, r²SCAN single point with band energies (12 atoms, 147 k-points, bands at 4 k-points): 7 s on 4 vCPUs (AMD EPYC 9R45).", "Our DFT code, r²SCAN DFPT Γ-point phonons, permittivity and Born charges with their ground state (12 atoms, 96 k-points, further k-points of its own for the field's response): 40 s on 16 vCPUs (AMD EPYC).", "pydefect, finite-size charge corrections, 32 runs: 2 to 8 s each on 4 vCPUs, summing to 88 s.", "Its runs, timed or not, include those on the perfect crystal, and the semilocal search for the defect's structures."]}}